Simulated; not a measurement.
{"formula": "Cs2Na3H5", "space_group": "C2/m", "property": "electric field gradients and quadrupole couplings", "method": {"name": "r²SCAN", "program": "dft", "known_error": "In our tests on 74 crystals, 83 quadrupole couplings of various elements lay typically 10% from the measured ones, and within 25% four times in five, though small ones can be far off."}, "notes": ["The gradients are for atoms at rest. Vzz is the tensor's principal value of largest size. A coupling is the size of eQVzz/h, for the isotope's tabulated quadrupole moment Q (Stone, IAEA, INDC(NDS)-0833, 2021). A site's number counts its element's sites in the structure's order.", "Our tests had no ²H.", "The remaining notes are on the crystal's structure and ground state.", "The gap in r²SCAN is typically 20 to 30% too narrow, by our tests."], "caution": "Some of these results are doubtful; see the notes after them.", "structure": {"cell": {"a": 13.589, "b": 3.945, "c": 9.084, "beta": 117.83}, "sites": [["Cs", "4i", 0.1859, 0, 0.7461], ["Na", "2a", 0, 0, 0], ["Na", "4i", 0.4323, 0, 0.6797], ["H", "2d", 0, 0.5, 0.5], ["H", "4i", 0.1388, 0, 0.2983], ["H", "4i", 0.4105, 0, 0.0732]], "relaxed_in": "r²SCAN", "starting_structure": "a calculated one from the Alexandria database"}, "values": {"sites": {"Cs": {"Vzz_1e21_V_per_m2": -5.4, "asymmetry": 0.88, "isotope": "133Cs", "quadrupole_coupling_size_MHz": 0.448, "highest_NQR_line_MHz": 0.088}, "Na1": {"Vzz_1e21_V_per_m2": 0.46, "asymmetry": 0.13, "Vzz_axis": "at 81° to the line to its nearest atom, an H", "isotope": "23Na", "quadrupole_coupling_size_MHz": 1.15, "highest_NQR_line_MHz": 0.575}, "Na2": {"Vzz_1e21_V_per_m2": 0.58, "asymmetry": 0.8, "Vzz_axis": "at 83° to the line to its nearest atom, an H", "isotope": "23Na", "quadrupole_coupling_size_MHz": 1.45, "highest_NQR_line_MHz": 0.8}, "H1": {"Vzz_1e21_V_per_m2": 0.21, "asymmetry": 0.22, "isotope": "2H", "quadrupole_coupling_size_MHz": 0.014, "highest_NQR_line_MHz": 0.011}, "H2": {"Vzz_1e21_V_per_m2": 0.139, "asymmetry": 0.29, "isotope": "2H", "quadrupole_coupling_size_MHz": 0.0096, "highest_NQR_line_MHz": 0.0079}, "H3": {"Vzz_1e21_V_per_m2": 0.081, "asymmetry": 0.14, "isotope": "2H", "quadrupole_coupling_size_MHz": 0.0056, "highest_NQR_line_MHz": 0.0044}}}, "ground_state": {"method": "r²SCAN", "program": "dft", "energy_above_hull_meV_per_atom": 32, "magnetic_order": "none"}, "notes_on_the_results": {"notes": ["Where the asymmetry is near 1, Vzz's sign and axis say little."]}, "run_times": {"this_property": ["r²SCAN single point with electric field gradients (10 atoms, 200 k-points): 15 s on 4 vCPUs (Intel Xeon)."]}}